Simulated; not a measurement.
{"formula": "AgCd2AlS4", "space_group": "I-42m", "property": "Bader charges", "method": {"name": "r²SCAN, with Bader's analysis of the density", "program": "our DFT code", "known_error": "In our tests on over 100 crystals, our DFT code's and VASP's mean charges of an element differed by 0.01 e in the median, and by about 0.3 e at most, in perchlorates, where our DFT code's match a calculation with all the electrons."}, "notes": ["A Bader charge is not an oxidation state: in a salt it's usually smaller, and in an alloy it also counts how the atoms share the space.", "Our own script averages the atoms' charges, and gives any maximum of the density on a bond between two like atoms of a non-metal or metalloid to those atoms.", "The remaining notes are on the crystal's structure and ground state.", "r²SCAN puts Cu's and Ag's filled d levels too high, so such a compound's gap is typically 0.6 to 1.1 eV too narrow, and can close."], "values": {"mean_charges_e": {"Ag": 0.43, "Cd": 0.95, "Al": 2.35, "S": -1.17}, "mean_basin_volumes_Å3": {"Ag": 22.8, "Cd": 20.1, "Al": 5.3, "S": 29.5}}, "structure": {"cell": {"a": 5.821, "c": 10.988}, "sites": [["Ag", "2a", 0, 0, 0], ["Cd", "4d", 0, 0.5, 0.25], ["Al", "2b", 0, 0, 0.5], ["S", "8i", 0.227, 0.227, 0.3843]], "relaxed_in": "r²SCAN", "starting_structure": "a calculated one, made by putting other elements into a structure from the Materials Project or the Crystallography Open Database and relaxing it with the learned potential PET-OMat"}, "ground_state": {"method": "r²SCAN", "program": "our DFT code", "energy_above_hull_meV_per_atom": 0, "magnetic_order": "none"}, "run_times": {"this_property": ["Our DFT code, r²SCAN single point with Bader charges (8 atoms, 200 k-points): 26 s on 4 vCPUs (Intel Xeon)."]}}